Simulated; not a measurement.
{"material": "amorphous Si₅₅B₄₅ oxide", "family": "silicate glasses and oxynitrides", "design": {"base": "Si", "second": "B", "second_percent": 45, "third": null, "third_percent": 0, "fourth": null, "fourth_percent": 0, "nitrogen": 0}, "nominal_atomic_percent": {"B": 16.22, "O": 63.96, "Si": 19.82}, "method": "One cell of this glass, which learned potentials quenched from the melt and DFT then relaxed. One cell's values scatter about the glass's. Springs kept the hot anions from pairing. So fast a quench leaves more disorder than a real glass has, and the composition may really crystallise or unmix. VASP then calculated the cells in r²SCAN+rVV10 at one k-point, without spin. A cell counts as relaxed if no force is over 0.15 eV/Å. A learned potential proposes how the ions follow a strain or a field, and directions in which it slides are pinned. That can leave one cell's modulus a fifth too high. The moduli are Voigt's averages, an upper bound. Neighbours are counted within 1.32 times the cation's usual distance to its three nearest anions, and their means are over the cations. The mean bond length averages each kind of bond's median. The formation energy is from the elements' crystals and molecules, whose runs had their own cutoff and k-meshes, with no correction. The electrons' responses are plain r²SCAN's. The spectrum is of independent electrons on a finer mesh, with the empty bands raised by HSE06's shift. Tauc's line is fitted where α is 30,000 to 200,000 per cm, and no gap is given where it ends well below the cells' lowest transitions. The index is at 633 nm, from ε∞ in a finite field, with that spectrum's dispersion.", "check_against_measurements": {"summary": "Against measurements on dense films and bulk glasses of oxides and oxynitrides, this method's mean error, and its root-mean-square error in a change, were: density 1% low and 5% (45 cases); Young's modulus 18% low and 21% (29 cases); index 1% high and 3% (34 cases); dielectric constant κ 3% low and 37% (76 cases); Tauc gap 13% low and 23% (31 cases, and 1 with no value). Over amorphous materials of all sorts, they were 1% high and 2% for 50 bond lengths, and 1% high and 13% for 53 coordination numbers. No formation energy or thermal conductivity was compared.", "properties": {"density": {"bar": "met", "least_change_taken_as_resolved": "12%"}, "Young's modulus": {"bar": "missed, with an error in a change of 21% (23% among films), against a bar of 11% and 64% for predicting no change", "least_change_taken_as_resolved": "26%"}, "refractive index": {"bar": "missed, with an error in a change of 4.1% among films, against a bar of 3.5% and 19% for predicting no change", "least_change_taken_as_resolved": "7%"}, "dielectric constant κ": {"bar": "missed, with an error in a change of 37% (45% among films), against a bar of 15% and 90% for predicting no change", "least_change_taken_as_resolved": "57%"}, "Tauc gap": {"bar": "missed, with an error in a change of 23%, against a bar of 9% and 39% for predicting no change", "least_change_taken_as_resolved": "26%"}, "mean bond length": {"bar": "missed, with an error in a change of 2.7% among films, against a bar of 2% and 22% for predicting no change", "least_change_taken_as_resolved": "4%"}, "mean coordination number": {"bar": "missed, with an error in a change of 13% (15% among films), against a bar of 10% and 69% for predicting no change", "least_change_taken_as_resolved": "17%"}}}, "atoms_in_the_cell": {"B": 16, "O": 64, "Si": 20}, "density_g_per_cm3": 2.017, "youngs_modulus_gpa": 36.669, "mean_coordination": 3.556, "mean_bond_length_angstrom": 1.525, "formation_energy_ev_per_atom": -2.762, "bulk_modulus_gpa": 20.03, "shear_modulus_gpa": 15.344, "failures": [], "structure_from_the_learned_potential": {"cubic_cell_side_angstrom": 11.409, "positions_angstrom": {"B": [[7.14, 0.661, 0.073], [2.463, 8.035, 6.721], [0.954, 8.212, 4.852], [10.024, 9.675, 1.413], [1.539, 4.112, 2.121], [8.764, 4.595, 0.84], [2.59, 3.225, 8.492], [4.713, 0.135, 10.666], [6.77, 3.233, 7.1], [1.005, 9.668, 0.619], [4.979, 5.28, 4.394], [2.892, 0.814, 9.048], [7.468, 2.663, 1.699], [5.634, 3.064, 3.354], [8.915, 4.248, 8.069], [6.071, 7.828, 10.4]], "O": [[0.624, 3.742, 3.074], [3.947, 11.016, 0.241], [9.195, 1.21, 6.191], [11.323, 2.506, 5.334], [3.757, 5.844, 4.581], [8.414, 0.199, 11.149], [1.427, 3.913, 8.301], [8.601, 5.036, 9.142], [10.633, 11.005, 9.419], [6.737, 1.882, 6.919], [6.903, 6.965, 9.735], [1.602, 4.506, 5.382], [10.235, 9.541, 7.027], [3.317, 8.538, 7.673], [4.149, 0.598, 9.505], [2.406, 7.063, 9.595], [7.38, 7.682, 2.69], [10.207, 3.839, 7.894], [1.714, 8.797, 5.866], [6.955, 1.563, 1.079], [8.873, 9.474, 9.404], [5.606, 3.951, 7.211], [11.386, 2.071, 9.51], [2.379, 6.658, 6.658], [4.799, 2.06, 2.957], [0.299, 6.849, 11.246], [3.674, 3.834, 9.009], [1.661, 10.366, 1.577], [10.231, 10.357, 2.552], [8.591, 3.304, 1.247], [5.072, 8.462, 3.549], [3.974, 10.703, 2.844], [1.347, 6.984, 4.339], [11.052, 9.549, 0.515], [6.486, 10.074, 1.981], [0.032, 8.334, 9.137], [6.436, 8.271, 0.216], [5.107, 3.93, 4.269], [0.202, 0.755, 7.242], [6.093, 6.052, 4.296], [8.348, 0.697, 8.641], [2.637, 1.284, 1.804], [2.382, 2.206, 4.3], [1.782, 0.054, 9.344], [8.795, 10.03, 4.59], [7.348, 10.722, 6.694], [2.621, 1.884, 8.227], [6.878, 3.202, 2.818], [11.159, 4.528, 10.233], [6.159, 10.683, 4.454], [7.734, 5.247, 0.202], [11.262, 8.793, 4.327], [8.837, 9.097, 1.048], [4.858, 8.201, 9.862], [7.988, 3.858, 7.162], [6.061, 4.505, 9.73], [11.068, 11.402, 4.768], [2.873, 3.801, 2.279], [1.742, 9.021, 11.088], [1.185, 4.75, 0.997], [7.001, 8.339, 5.302], [4.563, 6.179, 8.263], [9.957, 5.221, 1.014], [6.085, 0.207, 10.744]], "Si": [[10.34, 10.111, 4.151], [10.78, 1.089, 5.897], [3.068, 11.158, 1.584], [5.383, 10.031, 3.19], [0.357, 0.667, 8.822], [2.271, 5.952, 5.203], [11.398, 3.606, 8.965], [7.921, 0.77, 7.075], [3.795, 7.485, 8.845], [6.386, 7.595, 3.986], [8.934, 11.069, 9.719], [7.336, 5.452, 10.062], [3.199, 2.326, 2.898], [11.335, 5.336, 0.192], [10.302, 9.308, 8.537], [1.109, 7.801, 10.233], [7.359, 9.932, 5.29], [1.112, 3.21, 4.548], [4.97, 4.646, 8.533], [7.321, 8.765, 1.469]]}}, "structure_relaxed_by_dft": {"cubic_cell_side_angstrom": 11.312, "positions_angstrom": {"B": [[7.202, 0.57, 0.173], [2.335, 8.039, 6.601], [0.734, 8.018, 4.8], [9.824, 9.444, 1.358], [1.335, 4.423, 2.255], [8.542, 4.626, 0.863], [2.811, 3.207, 8.324], [4.758, 0.057, 10.653], [7.218, 3.4, 7.013], [0.913, 9.387, 0.571], [4.787, 5.216, 4.389], [2.984, 0.763, 9.016], [7.468, 2.635, 1.776], [5.466, 3.074, 3.197], [9.194, 4.345, 8.271], [5.959, 7.816, 10.295]], "O": [[0.53, 3.959, 3.265], [3.93, 10.805, 0.256], [9.241, 1.074, 6.253], [11.268, 2.358, 5.329], [3.564, 5.778, 4.604], [8.469, 0.084, 11.128], [1.783, 3.936, 8.842], [8.561, 5.024, 9.275], [10.607, 10.836, 9.253], [6.9, 2.073, 6.883], [6.846, 6.953, 9.706], [1.61, 4.327, 5.607], [10.007, 9.463, 6.827], [3.259, 8.598, 7.455], [4.241, 0.606, 9.503], [2.5, 6.98, 9.349], [7.16, 7.569, 2.729], [10.557, 4.241, 8.306], [1.553, 8.711, 5.702], [7.063, 1.494, 1.158], [8.855, 9.314, 9.29], [6.272, 4.39, 6.919], [0.051, 1.945, 9.328], [2.231, 6.655, 6.691], [4.613, 2.222, 2.554], [0.147, 6.53, 10.563], [3.944, 3.779, 7.892], [1.563, 10.164, 1.478], [10.042, 10.173, 2.465], [8.562, 3.356, 1.362], [4.882, 8.411, 3.61], [3.799, 10.672, 2.843], [1.078, 6.727, 4.43], [10.862, 9.225, 0.48], [6.328, 9.976, 2.043], [0.181, 8.32, 8.774], [6.172, 8.193, 0.266], [4.886, 3.883, 4.138], [0.417, 0.513, 7.1], [5.896, 6.001, 4.38], [8.275, 0.67, 8.67], [2.459, 1.245, 1.582], [2.322, 2.236, 4.066], [1.899, 11.256, 9.271], [8.57, 10.017, 4.502], [7.204, 10.716, 6.69], [2.676, 1.843, 8.229], [6.784, 3.14, 2.861], [0.033, 3.955, 10.853], [5.952, 10.65, 4.488], [7.372, 5.076, 0.278], [10.937, 8.557, 4.247], [8.615, 8.897, 1.017], [4.838, 8.252, 9.624], [8.531, 3.718, 7.268], [5.909, 4.548, 9.481], [10.968, 11.19, 4.636], [2.554, 3.84, 1.994], [1.66, 8.702, 10.981], [0.922, 5.467, 1.488], [6.834, 8.311, 5.34], [4.672, 6.308, 7.89], [9.64, 5.429, 0.86], [6.125, 0.104, 10.79]], "Si": [[10.12, 9.947, 4.069], [10.784, 0.906, 5.844], [2.938, 11.012, 1.511], [5.193, 9.977, 3.226], [0.493, 0.55, 8.69], [2.116, 5.827, 5.31], [0.285, 3.545, 9.321], [7.905, 0.798, 7.093], [3.828, 7.521, 8.572], [6.197, 7.537, 4.051], [8.926, 10.901, 9.662], [7.18, 5.413, 10.022], [2.996, 2.384, 2.59], [11.151, 5.369, 0.305], [10.225, 9.212, 8.323], [1.121, 7.62, 9.904], [7.18, 9.91, 5.294], [1.093, 3.176, 4.585], [5.172, 4.786, 8.043], [7.104, 8.642, 1.502]]}}, "run_times": ["melt and quench on the learned potential PET-MAD-S 1.6, 6 runs (97 to 100 atoms): 2,860 to 4,270 s each on 4 vCPUs (AMD EPYC, Intel Xeon).", "r²SCAN+rVV10 relaxation in VASP, 6 runs (97 to 100 atoms): 281 to 829 s each on 16 vCPUs (AMD EPYC, Intel Xeon).", "r²SCAN response to a field in VASP, 4 runs (97 to 100 atoms): 679 to 1,193 s each on 16 vCPUs (AMD EPYC, Intel Xeon).", "r²SCAN response to a field in VASP (again, by damped steps, as the Born charges had missed their sum rule), 3 runs (100 atoms): 1,005 to 2,899 s each on 16 vCPUs (AMD EPYC, Intel Xeon).", "r²SCAN+rVV10 force constants in VASP, 4 runs (97 to 100 atoms): 400 to 661 s each on 16 vCPUs (AMD EPYC).", "r²SCAN+rVV10 elastic constants in VASP, 6 runs (97 to 100 atoms): 642 to 1,083 s each on 16 vCPUs (AMD EPYC, Intel Xeon).", "HSE06 levels in VASP, 4 runs (97 to 100 atoms): 73 to 115 s each on 16 vCPUs (AMD EPYC, Intel Xeon).", "r²SCAN optical spectrum in VASP, 4 runs (97 to 100 atoms): 381 to 436 s each on 16 vCPUs (AMD EPYC, Intel Xeon)."]}